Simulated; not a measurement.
{"formula": "RhAu4", "space_group": "I4/m", "property": "plasma frequency and Fermi velocity", "method": {"name": "r²SCAN", "program": "The DFT code and BoltzTraP2 26.3.1", "known_error": "In our tests on 28 metals, its plasma frequencies missed the measured ones by 13% in the median and were mostly too high, most of all in the magnets Fe and FeSn, at 1.7 and 2.6 times the measured."}, "notes": ["BoltzTraP2 interpolated the bands from 914 irreducible k-points. The sums over the Fermi surface are at 300 K, without spin–orbit coupling. The plasma frequency is Drude's, unscreened. All electrons are taken to have one mean free path λ, which isn't calculated. Correlations that make electrons heavier are left out."], "values": {"plasma_frequency_eV": 4.29, "rms_fermi_velocity_1e5_m_per_s": 5.34, "resistivity_times_mean_free_path_1e-16_ohm_m2": 15.5, "lowest_plasma_frequency_eV": 4.03, "highest_plasma_frequency_eV": 4.41, "resistivity_times_mean_free_path_along_best_axis_1e-16_ohm_m2": 14.9, "resistivity_times_mean_free_path_along_worst_axis_1e-16_ohm_m2": 17.1}, "structure": {"cell": {"a": 6.394, "c": 4.093}, "sites": [["Rh", "2a", 0, 0, 0], ["Au", "8h", 0.2026, 0.3977, 0]], "relaxed_in": "r²SCAN", "starting_structure": "a calculated one from the Alexandria database"}, "ground_state": {"method": "r²SCAN", "program": "dft", "energy_above_hull_meV_per_atom": 95, "magnetic_order": "none"}, "notes_on_the_results": {"notes": ["The plasma frequency is 4.41 eV in the ab plane and 4.03 along c, with a root mean square of 4.29. On their own k-mesh, these sums have 0.41 states per eV and atom at the Fermi level.", "The resistivity times λ is 14.9 × 10⁻¹⁶ Ω m² in the ab plane and 17.1 along c, with a harmonic mean of 15.5."]}, "run_times": {"this_property": ["r²SCAN single point with band energies, 4 runs (5 atoms, 640 k-points): from 13 s (bands at 125 k-points) to 43 s (bands at 320 k-points) on 4 vCPUs (Intel Xeon), summing to 1.9 min.", "r²SCAN single point with band energies (5 atoms, 640 k-points, bands at 914 k-points): 12 s on 16 vCPUs (Intel Xeon).", "BoltzTraP2, band interpolation and Boltzmann transport, 3 runs (5 atoms, 6 bands): from 17 s (125 irreducible k-points) to 21 s (914 irreducible k-points) on 4 vCPUs (AMD EPYC), summing to 55 s.", "Together these used 15 vCPU-minutes."]}}